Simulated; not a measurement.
{"formula": "Co3InN", "space_group": "Pm-3m", "property": "surface energy and work function", "of": {"face": "(1 1 1)", "termination": "half a plane of N, with Co3In at 1.10 Å beneath it as cut"}, "method": {"name": "r²SCAN on a slab", "program": "dft", "known_error": "In our r²SCAN tests on four faces of Fe and Ni, work functions were 0.25 to 1.0 eV too low, and Fe's mean surface energy matched measurement; other magnets' are untested."}, "notes": ["The slab was started in the crystal's magnetic order, and no other was tried at the face.", "The surface stress is rough: in our test on one face of a metal, it went from 0.8 to 1.9 N/m with the mesh and the thickness.", "The moments are sizes, for each element's outermost atoms, however deep those lie. Each is within a sphere whose radius is about 0.4 of its atom's shortest bond, so a change in that bond at the face changes the value by that alone.", "The cut leaves half of one plane on each side, and a face that ends in a whole plane can have very different values.", "The cut breaks 23.7 Co–Co (2.70 Å), 23.7 Co–In (2.70 Å) and 11.9 Co–N (1.91 Å) bonds per nm², for the two new faces together.", "The slab is bare and stoichiometric. A learned potential (PET-OMat) chose its cut and starting positions, from which r²SCAN relaxed it. A reconstruction may have been missed, and no other thickness was tried.", "The remaining notes are on the crystal's structure and ground state.", "r²SCAN can give a metal moments that are too large, or that the real one lacks, and can choose the wrong order.", "r²SCAN puts the magnetic metals Cr, Fe and Co too low in energy beside many of their compounds, so this crystal's energy above the hull may be too high."], "structure": {"cell": {"a": 3.821}, "sites": [["Co", "3c", 0, 0.5, 0.5], ["In", "1a", 0, 0, 0], ["N", "1b", 0.5, 0.5, 0.5]], "relaxed_in": "r²SCAN", "starting_structure": "a calculated one from the Materials Project", "slab": {"atoms": 50, "thickness_A": 11.0, "surface_cell": {"a": 5.4, "b": 9.36, "gamma": 90.0}}}, "values": {"surface_energy_J_per_m2": 1.47, "work_function_eV": 4.74, "tensile_surface_stress_averaged_over_directions_N_per_m": 1.7, "outer_atoms_move_out_from_slab_middle_A": {"N": -0.13}, "moment_within_spheres_of_topmost_atoms_μB": {"Co": {"least": 1.35, "greatest": 1.8}}, "their_moment_within_spheres_in_the_crystal_μB": {"Co": 1.09}}, "ground_state": {"method": "r²SCAN", "program": "dft", "energy_above_hull_meV_per_atom": 41, "magnetic_order": "ferromagnetic"}, "notes_on_the_results": {"notes": ["Another cut of this face gives 1.48 J/m², as the mean of its two sides."]}, "run_times": {"this_property": ["The learned potential PET-OMat, first guess at the structure, which DFT may not use (5 atoms): 8 s on 4 vCPUs (Intel Xeon).", "The learned potential PET-OMat, screening and relaxations of candidate slabs, 3 runs (at most 96 atoms): from 28 s (1 face) to 1.9 min (7 faces) on 16 vCPUs, summing to 2.9 min.", "r²SCAN relaxation in a fixed cell, 4 runs (spin-polarised, cell with vacuum): from 25 s (15 atoms, 100 k-points, 6 steps) to 4.5 min (50 atoms, 28 k-points, 8 steps) on 16 vCPUs (AMD EPYC), summing to 7.5 min.", "r²SCAN single point, 6 runs (spin-polarised): from 29 s (15 atoms, 225 k-points, cell with vacuum) to 3.8 min (50 atoms, 60 k-points, cell with vacuum) on 16 vCPUs, summing to 8.6 min.", "r²SCAN single point, 2 runs (5 atoms, spin-polarised): 24 s (3,825 k-points) and 27 s (3,000 k-points) on 4 vCPUs (AMD EPYC).", "Together these used 5.1 vCPU-hours.", "These runs were for 4 cuts of its faces together."]}}